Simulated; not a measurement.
{"formula": "C18H14N4S3", "space_group": "C2/c", "property": "relaxed structure and formation energy", "method": {"name": "r²SCAN+rVV10", "program": "dft", "known_error": "On molecular and organic crystals with hydrogen in our tests, none with a Hubbard U, it put 14 formation energies 0.1 eV per atom below their measured enthalpies, and made volumes 5% too small, on average. Its competing phases and elements may have used any of our builds. Put on one zero, their energies agreed within 0.13 meV per atom in nine of ten, but about one magnetic run in fifty ended in another state."}, "notes": ["A learned potential took the relaxation's first steps, and DFT finished it. No distortion of lower symmetry was looked for, except any that an order of spins or orbitals brings, so the crystal may be unstable against one.", "The hull is built from a list of measured and predicted phases of these elements, in the same method. Most of those were relaxed by a learned potential and then loosely by DFT, which in a few left the potential's cell as it was.", "The formation energy leaves out zero-point energy, which matters with so much hydrogen.", "The cohesive energy is relative to free atoms, and not to free molecules.", "An organic compound can lie far above the hull and still keep, since its bonds change only over high barriers.", "The groups are judged by their atoms' distances, and leave out bonds to metals.", "A label such as C1 counts that element's sites, in the structure's order.", "The formation energy is relative to graphite, H₂ molecules, N₂ molecules and orthorhombic S₈.", "Our list of phases has no other structure of this formula, so none was compared."], "caution": "Some of these results are doubtful; see the notes after them.", "values": {"formation_energy_eV_per_atom": 0.043, "energy_above_hull_meV_per_atom": 233, "cohesive_energy_eV_per_atom": 5.08, "band_gap_eV": 1.84, "gap_is_direct": true, "least_direct_gap_eV": 1.84, "density_g_per_cm3": 1.56, "volume_Å3_per_atom": 10.41, "magnetic_order": "none", "covalent_groups_of_non_metals_per_formula_unit": {"C18H14N4S3": 1}, "dimensions_of_bonding": 0, "is_polar": false, "nearest_neighbours_Å": {"C–H": 1.08, "C–N": 1.33, "C–C": 1.37, "N–S": 1.63, "C–S": 1.71}, "neighbours": {"C1": "2 H at 1.09 Å (106° apart), 1 N at 1.47 Å and 1 C at 1.52 Å (N–C–C 114°)", "C2, C3 and C6": "1 N at 1.33 to 1.39 Å and 2 C at 1.39 to 1.44 Å", "C4": "3 C (1 at 1.41 and 2 at 1.42 Å)", "C5": "3 H at 1.09 Å and 1 C at 1.52 Å", "C7": "2 C at 1.39 and 1.41 Å (108° apart) and 1 S at 1.71 Å", "C8": "1 H at 1.08 Å and 2 C at 1.37 and 1.41 Å (C–C–C 110°)", "C9": "1 H at 1.08 Å, 1 C at 1.37 Å and 1 S at 1.73 Å (C–C–S 113°)", "H1, H2, H3, H4, H5, H6 and H7": "1 C at 1.08 to 1.09 Å", "N1": "3 C (1 at 1.38, 1 at 1.39 and 1 at 1.47 Å)", "N2": "1 C at 1.33 Å and 1 S at 1.63 Å (C–N–S 106°)", "S1": "2 N at 1.63 Å (101° apart)", "S2": "2 C at 1.71 and 1.73 Å (91° apart)"}, "lowest_mixture_of_other_formulas": [{"formula": "C", "share_of_atoms": 0.453}, {"formula": "(NH4)2S", "space_group": "Fm-3m", "share_of_atoms": 0.376, "formation_energy_eV_per_atom": -0.377, "structure_is_from": "OQMD"}, {"formula": "(NH4)2S5", "space_group": "P2_1/c", "share_of_atoms": 0.128, "formation_energy_eV_per_atom": -0.3, "structure_is_from": "the Materials Project"}, {"formula": "C3H6N6", "space_group": "P2_1/c", "share_of_atoms": 0.043, "formation_energy_eV_per_atom": -0.23}], "energy_above_that_mixture_meV_per_atom": 233}, "structure": {"cell": {"a": 13.645, "b": 12.056, "c": 11.913, "beta": 124}, "sites": [["C", "8f", 0.0089, 0.2265, 0.3907], ["C", "8f", 0.0353, 0.4177, 0.3219], ["C", "8f", 0.0425, 0.3787, 0.8224], ["C", "8f", 0.079, 0.4808, 0.8932], ["C", "8f", 0.0859, 0.1237, 0.4302], ["C", "8f", 0.1401, 0.3765, 0.542], ["C", "8f", 0.1473, 0.4909, 0.532], ["C", "8f", 0.1964, 0.3368, 0.6758], ["C", "8f", 0.2478, 0.4225, 0.7664], ["H", "8f", 0.0304, 0.231, 0.0506], ["H", "8f", 0.034, 0.0509, 0.4209], ["H", "8f", 0.0643, 0.2243, 0.2153], ["H", "8f", 0.119, 0.1106, 0.3664], ["H", "8f", 0.1626, 0.1289, 0.5349], ["H", "8f", 0.1993, 0.2519, 0.7063], ["H", "8f", 0.204, 0.0823, 0.1246], ["N", "8f", 0.0728, 0.3309, 0.4137], ["N", "8f", 0.0744, 0.2771, 0.8755], ["S", "4e", 0, 0.8091, 0.25], ["S", "8f", 0.227, 0.4499, 0.1894]], "relaxed_in": "r²SCAN+rVV10", "before_relaxation": {"source": "a measured one from the Crystallography Open Database", "space_group": "C2/c", "cell": {"a": 13.891, "b": 11.994, "c": 12.028, "beta": 122.98}, "sites": [["C", "8f", 0.0082, 0.2257, 0.3899], ["C", "8f", 0.0346, 0.4188, 0.3211], ["C", "8f", 0.0412, 0.3766, 0.8203], ["C", "8f", 0.077, 0.4802, 0.8901], ["C", "8f", 0.0839, 0.1229, 0.4313], ["C", "8f", 0.1368, 0.3774, 0.5372], ["C", "8f", 0.1437, 0.4913, 0.527], ["C", "8f", 0.1922, 0.3377, 0.6692], ["C", "8f", 0.242, 0.4235, 0.7564], ["H", "8f", 0.0288, 0.2283, 0.0594], ["H", "8f", 0.0382, 0.0565, 0.4197], ["H", "8f", 0.0532, 0.2192, 0.2052], ["H", "8f", 0.1159, 0.1161, 0.3763], ["H", "8f", 0.1466, 0.1297, 0.5246], ["H", "8f", 0.1943, 0.2619, 0.6933], ["H", "8f", 0.2163, 0.0861, 0.1502], ["N", "8f", 0.0707, 0.3304, 0.4109], ["N", "8f", 0.0724, 0.2744, 0.8729], ["S", "4e", 0, 0.8125, 0.25], ["S", "8f", 0.2218, 0.4479, 0.1806]]}}, "measured": ["Measured at 150 K: a = 13.891 Å, b = 11.994 Å, c = 12.028 Å and β = 122.98° (Journal of Organic Chemistry, 2012; COD 4027466). The relaxed volume is 3.4% smaller. In the measured cell, the relaxed fractional coordinates put every atom but H within 0.11 Å of its measured place, and every H within 0.27 Å. A measured place of H is often rough, above all where it was found with X-rays, which hardly see H and put it too near the atom that it is bonded to."], "notes_on_the_results": {"notes": ["The strongest bonds, judged by their lengths, form separate C₁₈H₁₄N₄S₃ groups, and the shortest contact between those is H–N at 2.53 Å. Between atoms other than H it is C–C at 3.26 Å.", "No moments survive from a start with parallel spins.", "The band gap is direct, at a point near k = (0, 0.8, 0). The valence bands are as high at the zone-boundary point k = (0, 1, 0), to within 0.01 eV. Here k is in the reciprocal axes of the conventional cell.", "In our tests on crystals of molecules, so narrow a gap in r²SCAN+rVV10 was typically 25 to 40% narrower than HSE06's, which may itself be too narrow."]}, "run_times": {"relaxation_and_ground_state": ["The learned potential PET-MAD, first guess at the structure, which DFT may not use (78 atoms): 42 s on 4 vCPUs (AMD EPYC).", "r²SCAN+rVV10 single point (78 atoms, 12 k-points, spin-polarised): 28 s on 16 vCPUs (Intel Xeon).", "r²SCAN+rVV10 relaxation, 2 runs (78 atoms): 20 s (45 k-points, 2 steps) and 59 s (12 k-points, 19 steps) on 16 vCPUs.", "r²SCAN+rVV10 single point with band energies, 2 runs (78 atoms, 12 k-points): 17 s (bands at 59 k-points) and 17 s (bands at 16 k-points) on 16 vCPUs.", "Together these used 40 vCPU-minutes."]}}